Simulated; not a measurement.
{"formula": "ScNiRh2", "space_group": "P4/mmm", "property": "magnetic moments under pressure", "method": {"name": "r²SCAN, from cells of slightly less and more volume with the shape and atoms relaxed, at 0 K", "program": "dft", "known_error": "In our tests of r²SCAN on three strongly magnetic metals, the net moment's fall with pressure was within 12% of the measured one in two of them, but three times too small in YFe₂, and in 29 crystals whose d ln m/d ln V was 1 or more, another meta-GGA found no magnetic order in half, and typically differed by a factor of two in the rest."}, "caution": "The crystal's structure or ground state is in some doubt; see the notes after the results.", "values": {"log_moment_slope_with_log_volume": 11.1, "hydrostatic_bulk_modulus_GPa": 182}, "structure": {"cell": {"a": 3.916, "c": 3.662}, "sites": [["Sc", "1a", 0, 0, 0], ["Ni", "1c", 0.5, 0.5, 0], ["Rh", "2e", 0, 0.5, 0.5]], "relaxed_in": "r²SCAN", "starting_structure": "a calculated one from the Alexandria database"}, "ground_state": {"method": "r²SCAN", "program": "dft", "energy_above_hull_meV_per_atom": 38, "magnetic_order": "antiferromagnetic", "kind_of_order_is_decided_in_this_method": false}, "notes_on_the_results": {"notes": ["With 2% less and more volume (steps of 0.02 in ln V), and the shape and atoms relaxed, in the same magnetic order, the pressure changes by +3.80 and −3.47 GPa, which is a bulk modulus of 182 GPa. Each 1% of volume changes a by 0.37% and c by 0.27%.", "The integral of the spin density's size, which is 0.13 μB per atom, changes by −25.00% when squeezed and by +19.37% when stretched, so d ln m/d ln V is 11.09.", "The remaining notes are on the crystal's structure and ground state.", "The magnetic order is undecided, since the lowest states are too close to rank with confidence. DFT often gives a metal weak moments that the real one lacks, so this one's may not be real."]}, "run_times": {"this_property": ["r²SCAN relaxation in a fixed cell, 5 runs (8 atoms, 810 k-points, spin-polarised, 1 step): 11 to 14 s each on 16 vCPUs (AMD EPYC), summing to 64 s."]}}